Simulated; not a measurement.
{"material": "amorphous Sn₅₂Ga₄₀Zn₈ oxide", "family": "amorphous oxide semiconductors", "design": {"base": "Sn", "second": "Ga", "second_percent": 40, "third": "Zn", "third_percent": 8, "fourth": null, "fourth_percent": 0}, "nominal_atomic_percent": {"Ga": 14.71, "O": 63.24, "Sn": 19.12, "Zn": 2.94}, "method": "One cell of this glass, which learned potentials quenched from the melt and DFT then relaxed. One cell's values scatter about the glass's. Springs kept the hot anions from pairing. So fast a quench leaves more disorder than a real glass has, and the composition may really crystallise or unmix. VASP then calculated the cells in r²SCAN+rVV10 at one k-point, without spin. A cell counts as relaxed if no force is over 0.15 eV/Å. A learned potential proposes how the ions follow a strain or a field, and directions in which it slides are pinned. That can leave one cell's modulus a fifth too high. The moduli are Voigt's averages, an upper bound. Neighbours are counted within 1.32 times the cation's usual distance to its three nearest anions, and their means are over the cations. The mean bond length averages each kind of bond's median. The formation energy is from the elements' crystals and molecules, whose runs had their own cutoff and k-meshes, with no correction. The electrons' responses are plain r²SCAN's. ε∞ is from our DFT code, by perturbation theory on a 3×3×3 mesh, with the cells as VASP had relaxed them. The ions' part of κ is VASP's, with Born charges from a finite field at one k-point. The spectrum is VASP's, of independent electrons on a 3×3×3 mesh, with the empty bands raised by HSE06's shift. Tauc's line is fitted where α is 30,000 to 200,000 per cm, and no gap is given where it ends well below the cells' lowest transitions. The index is at 633 nm, from our DFT code's ε∞, with that spectrum's dispersion.", "check_against_measurements": {"summary": "Against measurements on dense films and bulk glasses of oxides and oxynitrides, this method's mean error, and its root-mean-square error in a change, were: density 1% low and 5% (45 cases); Young's modulus 18% low and 21% (29 cases); index 1% high and 3% (34 cases); dielectric constant κ 3% low and 37% (76 cases); Tauc gap 13% low and 23% (31 cases, and 1 with no value). Over amorphous materials of all sorts, they were 1% high and 2% for 50 bond lengths, and 1% high and 13% for 53 coordination numbers. No formation energy or thermal conductivity was compared. Those cases had ε∞ from VASP's finite field at one k-point, so the index and κ with our DFT code's ε∞ haven't been compared with measurements.", "properties": {"density": {"bar": "met", "least_change_taken_as_resolved": "12%"}, "Young's modulus": {"bar": "missed, with an error in a change of 21% (23% among films), against a bar of 11% and 64% for predicting no change", "least_change_taken_as_resolved": "26%"}, "refractive index": {"bar": "missed, with an error in a change of 4.1% among films, against a bar of 3.5% and 19% for predicting no change", "least_change_taken_as_resolved": "7%"}, "dielectric constant κ": {"bar": "missed, with an error in a change of 37% (45% among films), against a bar of 15% and 90% for predicting no change", "least_change_taken_as_resolved": "57%"}, "mean bond length": {"bar": "missed, with an error in a change of 2.7% among films, against a bar of 2% and 22% for predicting no change", "least_change_taken_as_resolved": "4%"}, "mean coordination number": {"bar": "missed, with an error in a change of 13% (15% among films), against a bar of 10% and 69% for predicting no change", "least_change_taken_as_resolved": "17%"}}}, "atoms_in_the_cell": {"Ga": 14, "O": 62, "Sn": 19, "Zn": 3}, "density_g_per_cm3": 6.264, "youngs_modulus_gpa": 143.597, "mean_coordination": 5.361, "mean_bond_length_angstrom": 2.012, "formation_energy_ev_per_atom": -1.839, "static_dielectric_constant": 13.668, "refractive_index": 2.087, "bulk_modulus_gpa": 130.288, "shear_modulus_gpa": 54.545, "electronic_dielectric_constant": 4.174, "hse06_gap_between_levels_at_gamma_ev": 2.383, "failures": [], "structure_from_the_learned_potential": {"cubic_cell_side_angstrom": 10.543, "positions_angstrom": {"Ga": [[7.122, 9.932, 8.008], [9.041, 9.962, 0.03], [2.469, 2.908, 4.018], [4.767, 7.698, 1.129], [2.337, 7.428, 9.261], [4.154, 6.407, 3.755], [1.877, 4.191, 8.602], [7.316, 2.311, 9.938], [0.719, 5.485, 5.961], [10.211, 8.043, 7.644], [10.361, 3.434, 0.513], [9.941, 6.805, 0.009], [6.835, 7.664, 9.915], [10.319, 8.493, 4.684]], "O": [[5.578, 6.416, 10.389], [4.918, 5.719, 7.523], [0.516, 7.714, 9.254], [8.676, 2.892, 1.084], [5.774, 3.469, 5.985], [10.462, 0.257, 9.644], [9.954, 5.051, 9.85], [0.617, 4.661, 1.734], [8.761, 3.71, 6.097], [5.709, 9.027, 0.102], [6.535, 9.669, 3.431], [2.67, 7.445, 4.075], [2.512, 0.361, 8.625], [8.231, 1.959, 4.17], [9.513, 10.236, 4.591], [6.007, 2.718, 8.667], [2.416, 5.986, 6.561], [0.507, 7.246, 1.506], [6.191, 3.697, 2.869], [4.305, 3.952, 0.321], [0.874, 4.05, 4.687], [6.997, 4.2, 10.331], [9.054, 9.445, 7.754], [7.025, 5.932, 5.013], [6.555, 8.187, 8.188], [0.535, 4.143, 7.391], [7.394, 8.516, 5.699], [1.361, 9.977, 1.189], [4.002, 1.403, 3.259], [5.755, 0.663, 5.344], [9.812, 6.342, 7.03], [4.861, 7.45, 5.396], [8.696, 4.534, 3.381], [1.013, 9.264, 3.549], [3.35, 8.301, 8.019], [7.771, 0.871, 6.887], [0.315, 1.397, 6.674], [5.717, 6.846, 2.666], [2.87, 3.266, 2.246], [8.966, 2.727, 8.857], [0.844, 8.555, 6.304], [8.61, 6.143, 1.34], [7.384, 5.605, 8.126], [3.212, 9.964, 5.535], [3.567, 3.685, 8.15], [3.691, 0.911, 0.308], [3.164, 8.383, 0.083], [6.368, 1.643, 0.986], [4.019, 9.055, 2.46], [7.84, 0.412, 9.518], [8.599, 8.169, 10.269], [0.946, 1.621, 3.968], [2.347, 5.646, 9.724], [2.996, 2.539, 5.763], [1.469, 3.117, 10.051], [8.968, 7.779, 3.415], [5.385, 0.062, 8.068], [0.252, 6.616, 4.56], [3.793, 4.711, 4.334], [3.313, 6.455, 1.843], [0.515, 1.817, 1.306], [8.956, 10.461, 1.787]], "Sn": [[10.021, 6.017, 2.861], [4.583, 2.295, 1.559], [7.208, 3.889, 4.698], [4.558, 10.235, 4.043], [3.922, 4.35, 6.281], [9.498, 0.932, 8.025], [6.419, 6.832, 6.733], [9.13, 4.628, 8.011], [5.379, 4.595, 9.187], [0.196, 0.307, 2.657], [4.166, 9.902, 9.443], [10.161, 2.556, 5.162], [7.063, 7.71, 3.859], [2.133, 8.324, 2.169], [1.689, 0.996, 10.406], [2.544, 4.779, 1.012], [7.529, 4.505, 1.628], [7.615, 0.027, 5.013], [2.879, 8.004, 6.035]], "Zn": [[2.38, 0.884, 6.685], [7.83, 1.463, 2.229], [5.731, 1.765, 7.014]]}}, "structure_relaxed_by_dft": {"cubic_cell_side_angstrom": 10.542, "positions_angstrom": {"Ga": [[7.118, 9.943, 8.024], [9.046, 9.959, 0.034], [2.446, 2.927, 4.025], [4.768, 7.695, 1.122], [2.344, 7.421, 9.253], [4.155, 6.396, 3.737], [1.876, 4.191, 8.595], [7.319, 2.32, 9.948], [0.721, 5.487, 5.959], [10.213, 8.046, 7.644], [10.347, 3.434, 0.507], [9.943, 6.807, 0.008], [6.834, 7.648, 9.9], [10.324, 8.495, 4.687]], "O": [[5.555, 6.415, 10.378], [4.932, 5.71, 7.518], [0.519, 7.719, 9.256], [8.653, 2.897, 1.079], [5.77, 3.469, 5.975], [10.467, 0.261, 9.644], [9.964, 5.051, 9.841], [0.609, 4.663, 1.732], [8.754, 3.702, 6.105], [5.714, 9.027, 0.092], [6.537, 9.654, 3.427], [2.676, 7.449, 4.076], [2.503, 0.367, 8.624], [8.226, 1.958, 4.171], [9.517, 10.242, 4.589], [6.02, 2.729, 8.661], [2.42, 5.985, 6.574], [0.515, 7.244, 1.509], [6.172, 3.693, 2.871], [4.302, 3.95, 0.331], [0.854, 4.051, 4.675], [6.996, 4.223, 10.326], [9.052, 9.45, 7.758], [7.025, 5.923, 5.012], [6.539, 8.194, 8.179], [0.531, 4.133, 7.383], [7.42, 8.509, 5.699], [1.371, 9.983, 1.19], [4.011, 1.392, 3.261], [5.758, 0.658, 5.343], [9.817, 6.341, 7.024], [4.875, 7.452, 5.389], [8.691, 4.534, 3.379], [1.017, 9.266, 3.545], [3.361, 8.305, 8.014], [7.772, 0.875, 6.885], [0.314, 1.395, 6.676], [5.735, 6.826, 2.652], [2.858, 3.26, 2.249], [8.98, 2.732, 8.866], [0.853, 8.557, 6.305], [8.609, 6.145, 1.337], [7.404, 5.638, 8.13], [3.216, 9.964, 5.534], [3.575, 3.683, 8.157], [3.69, 0.924, 0.311], [3.161, 8.383, 0.083], [6.36, 1.636, 0.987], [4.023, 9.043, 2.459], [7.84, 0.423, 9.529], [8.597, 8.167, 10.264], [0.952, 1.613, 3.98], [2.354, 5.64, 9.726], [2.982, 2.549, 5.773], [1.468, 3.113, 10.051], [8.966, 7.772, 3.412], [5.378, 0.074, 8.074], [0.271, 6.618, 4.551], [3.772, 4.707, 4.335], [3.31, 6.447, 1.845], [0.501, 1.82, 1.317], [8.96, 10.455, 1.796]], "Sn": [[10.019, 6.013, 2.861], [4.586, 2.3, 1.575], [7.211, 3.879, 4.695], [4.564, 10.226, 4.043], [3.927, 4.347, 6.282], [9.495, 0.934, 8.029], [6.427, 6.832, 6.732], [9.128, 4.628, 8.009], [5.361, 4.588, 9.195], [0.201, 0.311, 2.66], [4.16, 9.913, 9.445], [10.155, 2.547, 5.166], [7.065, 7.701, 3.861], [2.133, 8.326, 2.164], [1.688, 1.004, 10.411], [2.536, 4.774, 1.018], [7.508, 4.519, 1.632], [7.617, 0.017, 5.016], [2.889, 8.006, 6.033]], "Zn": [[2.374, 0.88, 6.679], [7.825, 1.45, 2.227], [5.731, 1.765, 7.013]]}}, "run_times": ["r²SCAN response to a field in our DFT code, 4 runs (98 to 103 atoms): 26 to 42 s each on one H100."]}